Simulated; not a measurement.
{"formula": "LaMoO4", "space_group": "C2/c", "property": "effective masses", "method": {"name": "r²SCAN+U without spin–orbit coupling or phonons, as the bare bands' conductivity masses, averaged over each edge's carriers at 300 K", "program": "The DFT code and BoltzTraP2 26.3.1"}, "notes": ["A carrier's mass is the harmonic mean over directions.", "The distance to the next band is the least at one k-point, among the states within 0.1 eV of the edge.", "The masses are averaged over magnetic domains.", "The moments are held in their order, which a real crystal may have lost at 300 K. Another order, even of nearly the same energy, can halve or double a heavy mass.", "Values are capped at 50 mₑ. A heavier mass is only rough, and the interpolation's noise can make it far too light.", "These masses can depend strongly on the U, and with the same U two codes differed by a quarter in one of our tests. Real carriers in such a crystal may hop as small polarons, which are left out.", "The remaining notes are on the crystal's structure and ground state.", "The gap in r²SCAN+U may be too narrow, but a U on Mo or W can also open a gap in a crystal that is really a metal.", "r²SCAN+U can choose the wrong magnetic order, or give one to a crystal that really has none.", "A U can give moments to a compound with one d electron that really has none, as it does the metal SrVO₃, and VO₂, whose ions really pair."], "caution": "Some of these results are doubtful; see the notes after them.", "structure": {"cell": {"a": 7.212, "b": 11.55, "c": 5.153, "beta": 129.7}, "sites": [["La", "4e", 0, 0.1333, 0.25], ["Mo", "4e", 0, 0.5966, 0.25], ["O", "8f", 0.1382, 0.2985, 0.6447], ["O", "8f", 0.2297, 0.4655, 0.187]], "relaxed_in": "r²SCAN+U (U = 2.7 eV on Mo)", "starting_structure": "a calculated one from the Alexandria database"}, "values": {"electron_mass_mₑ": 1.3, "electron_masses_by_direction_mₑ": {"at 16° from the normal to the ab plane": 0.9, "along b": 1.4, "at 16° from a": 2.3}, "electron_density_of_states_mass_mₑ": 1.3, "effective_density_of_conduction_states_at_300_K_per_cm3": 3.8e+19, "distance_to_the_next_conduction_band_of_its_spin_eV": 0.7, "hole_mass_mₑ": 24, "hole_masses_by_direction_mₑ": {"at 3° from a": 17, "along b": 23, "at 3° from the normal to the ab plane": "over 50"}, "hole_density_of_states_mass_mₑ": 16, "effective_density_of_valence_states_at_300_K_per_cm3": 1.6e+21, "distance_to_the_next_valence_band_of_its_spin_eV": 0.02}, "ground_state": {"method": "r²SCAN+U", "program": "dft", "energy_above_hull_meV_per_atom": 10, "magnetic_order": "antiferromagnetic"}, "notes_on_the_results": {"notes": ["Holes: 16.8 mₑ at 3° from a, 22.6 along b and 52 at 3° from the normal to the ab plane, with a harmonic mean of 24.4. Their density-of-states mass, with all bands and valleys, is 16.2 mₑ. At the edge's own wavevector, the next band of its spin lies 0.10 eV lower. Among the states within 0.1 eV of the edge, that vertical distance falls to about 0.02 eV.", "The magnetic cell is twice as large as the crystal's primitive cell. That folds the bands, so the next band can be the same one, brought from another wavevector.", "The remaining notes are on the crystal's structure and ground state.", "Learned potentials relaxed some other structures of this formula and put them higher, and DFT didn't calculate them, so one may still be lower.", "A U works against bonds between atoms of Mo or W, and favours moments in their place: in our tests with r²SCAN, it removed the pairs of MoO₂'s measured structure, and took the real La₂Mo₂O₇ from 9 to 67 meV per atom above the hull. Here such atoms have moments and lie near enough to bond, so those moments, the structure and any gap may be false, and the crystal may seem more stable than it is."], "on_the_method": {"known_error": "We have no test on magnets or on bands as narrow as its holes', whose masses depend strongly on the functional and the U, and whose real carriers often hop as small polarons."}}, "run_times": {"this_property": ["r²SCAN+U single point with band energies, 6 runs (24 atoms, 120 k-points, spin-polarised): from 89 s (bands at 320 k-points) to 5.0 min (bands at 299 k-points) on 16 vCPUs, summing to 17 min.", "BoltzTraP2, band interpolation and Boltzmann transport (24 atoms, 6 bands, 563 irreducible k-points): 10 s on 4 vCPUs (AMD EPYC).", "Together these used 4.6 vCPU-hours."]}}